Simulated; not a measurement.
{"formula": "Sr2Sb2O2Se3", "space_group": "C2/m", "property": "electronic permittivity and Born charges", "method": {"name": "HSE06 perturbation theory, with the ions held, on the structure from r²SCAN", "program": "dft", "known_error": "In our tests of HSE06 on 19 crystals without moments, the electronic permittivity was typically 2% from the measured one, and at worst 35% too low."}, "notes": ["The indices and the reflectance, at normal incidence, hold well below the gap and above the vibrations, and the polarisability is by Clausius and Mossotti's relation. A single permittivity is a mean over directions, and the single index and the reflectance follow from the mean electronic permittivity. The principal indices are listed lowest first, and the birefringence is their spread.", "Tensors have x along a and y in the plane of a and b, and a Born tensor is that of the atom at its site's listed position, with a row for each direction of the field. An element's sites are numbered in the structure's order.", "The values leave out spin–orbit coupling.", "The remaining notes are on the crystal's structure and ground state.", "A measured crystal that otherwise matches it is reported with a distortion to a lower symmetry, which the calculated one lacks."], "caution": "Some of these results are doubtful; see the notes after them.", "structure": {"cell": {"a": 13.394, "b": 4.036, "c": 9.561, "beta": 123.43}, "sites": [["Sr", "4i", 0.1021, 0, 0.3938], ["Sb", "4i", 0.3082, 0, 0.8553], ["O", "4i", 0.3137, 0, 0.6547], ["Se", "2a", 0, 0, 0], ["Se", "4i", 0.3686, 0, 0.2966]], "relaxed_in": "r²SCAN", "starting_structure": "a calculated one from the Alexandria database"}, "values": {"electronic_permittivity": 9.43, "refractive_index": 3.07, "principal_refractive_indices": [2.105, 3.305, 3.598], "birefringence": 1.494, "reflectance_below_the_gap": 0.259, "electronic_polarisability_Å3_per_formula_unit": 38.0, "electronic_permittivity_tensor": [[8.22, 0, 3.2], [0, 12.9, 0], [3.2, 0, 7.13]], "born_charges_e": [{"site": "Sr", "mean": 2.95, "tensor": [[2.69, 0, 0.69], [0, 2.78, 0], [-0.03, 0, 3.37]]}, {"site": "Sb", "mean": 4.91, "tensor": [[3.84, 0, 1.2], [0, 7.79, 0], [1.32, 0, 3.11]]}, {"site": "O", "mean": -2.44, "tensor": [[-2.15, 0, 0.32], [0, -2.33, 0], [0.73, 0, -2.84]]}, {"site": "Se1", "mean": -3.76, "tensor": [[-3.35, 0, -1.43], [0, -5.34, 0], [-1.99, 0, -2.58]]}, {"site": "Se2", "mean": -3.54, "tensor": [[-2.7, 0, -1.5], [0, -5.57, 0], [-1.02, 0, -2.35]]}]}, "ground_state": {"method": "r²SCAN", "program": "dft", "energy_above_hull_meV_per_atom": 0, "magnetic_order": "none"}, "notes_on_the_results": {"notes": ["The DFT code puts the error of ε∞ from its k-points at 0.27, or 2.9% of its mean, which is within the 5% that we allow.", "Where the gap without exact exchange is narrow or closed, as it is here, HSE06's electronic permittivity can be far off.", "The structure's stability wasn't tested in HSE06. In r²SCAN a vibration at Γ is imaginary, at 20i cm⁻¹.", "The remaining notes are on the crystal's structure and ground state.", "Without spin–orbit coupling, a narrow gap in r²SCAN of a compound of Sb, Te, Hg or Tl can be too wide as well as too narrow."]}, "run_times": {"this_property": ["HSE06 single point (9 atoms, 48 k-points): 32 s on 16 vCPUs (Intel Xeon).", "HSE06 DFPT permittivity and Born charges with their ground state (9 atoms, 48 k-points, 576-point k-mesh for the field's response in a reduced basis, 12-point k-mesh for the exact exchange in that response): 63 min on 32 vCPUs (Intel Xeon).", "Together these used 34 vCPU-hours."]}}